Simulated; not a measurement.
{"formula": "SrCo4Sb12", "space_group": "Im-3", "property": "magnetic ground state among collinear orders", "method": {"name": "r²SCAN", "program": "dft", "known_error": "On metals of V to Ni other than oxides and halides in our tests, it told rightly whether a magnet has a net moment or is an antiferromagnet in 82 of 96, made strong magnets' net moments 14% too large on average, and gave moments to 13 of 22 that have no magnetic order. Its competing phases and elements may have used any of our builds. Put on one zero, their energies agreed within 0.13 meV per atom in nine of ten, but about one magnetic run in fifty ended in another state."}, "notes": ["The moments are spins alone, and a site's is that within a sphere whose radius is about 0.4 of its atom's shortest bond.", "The values with spin–orbit coupling rest on a further run, with no atom moved and the spins started along c. All the others leave it out.", "The polarisation is averaged over about 0.1 eV.", "r²SCAN puts the magnetic metals Cr, Fe and Co too low in energy beside many of their compounds, so one that has been made can seem unstable, most of all where that element is among its competing phases.", "In our tests r²SCAN made most magnetic metals' net moments too large, a few by over half. A weak moment can be several times too large, and even a large one may not be real."], "caution": "Some of these results are doubtful; see the notes after them.", "values": {"magnetic_order": "ferromagnetic", "kind_of_order_is_decided_in_this_method": true, "net_moment_μB_per_formula_unit": 2.0, "magnetisation_T": 0.06, "site_moments_μB": {"Sr": 0.03, "Co": 0.59}, "spin_polarisation_at_fermi_level_percent": 98, "whole_band_gap_of_the_insulating_spin_eV": 0.75, "with_spin_orbit": {"sizes_of_spin_moments_μB": {"Co": 0.58}, "net_spin_moment_μB_per_formula_unit": 1.99}, "without_it_on_the_same_k_points": {"sizes_of_spin_moments_μB": {"Co": 0.59}, "net_spin_moment_μB_per_formula_unit": 2.0}, "list_of_orders": [{"order": "parallel spins", "energy_meV_per_magnetic_atom": 0}, {"order": "spins opposed in 1/3 of the Co–Co pairs at 4.59 Å and 2/3 at 6.49 Å (0.4 μB on Co)", "energy_meV_per_magnetic_atom": 25}, {"order": "no moments", "energy_meV_per_magnetic_atom": 32}, {"order": "spins opposed in none of the Co–Co pairs at 4.59 Å and half at 6.49 Å (0.4 μB on only half of the Co)", "energy_meV_per_magnetic_atom": 34}]}, "structure": {"cell": {"a": 9.179}, "sites": [["Sr", "2a", 0, 0, 0], ["Co", "8c", 0.25, 0.25, 0.25], ["Sb", "24g", 0, 0.1612, 0.338]], "relaxed_in": "r²SCAN", "starting_structure": "a calculated one from the Alexandria database"}, "ground_state": {"method": "r²SCAN", "program": "dft", "energy_above_hull_meV_per_atom": 44}, "notes_on_the_results": {"notes": ["By their coarse meshes of k-points, the list's energies can be several meV off.", "This is the lowest state found from six collinear starts. The list's distances and energies, per Co, are from rougher runs with fewer k-points, on the structure relaxed from parallel spins. With the two compared states relaxed and with the full k-points, the best other state lies 26 meV per Co higher.", "It is a half-metal, with its gap in the minority spin."]}}